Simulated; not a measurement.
{"formula": "Ca2Au4Zn3Sn", "space_group": "P-4m2", "property": "optical response and colour of a metal", "method": {"name": "r²SCAN", "program": "dft", "known_error": "In our tests on 21 metals, its reflectance near 633 nm missed the measured one by 4 percentage points in the median, but by 19 to 28 in copper, TiN and AuAl₂, and in an earlier test by 38 in VN."}, "notes": ["The spectrum is that of independent particles, without local fields or spin–orbit coupling. The free electrons' damping isn't calculated, but taken as 0.1 eV. The transitions between bands are smeared by 0.1 eV, and their lifetimes, which would smooth peaks and dips, are left out.", "A reflectance is a flat surface's at normal incidence, and the colour is that of its mirror reflection in daylight. They and ε are means over polarisations. The film is free-standing and has that mean ε, and the sunlight is AM1.5G. The sphere is far smaller than the wavelength, and a value for a range is a mean over photon energy.", "r²SCAN puts the filled d bands of Au too high, so any transitions from them begin too low, in a true metal by some tenths of an eV.", "The lowest plasmon is taken as the first energy at which ε₁ rises through zero with an ε₂ under 2, or under 5 if that zero is sharp. The strongest peak of energy loss can lie far higher. Over 8 eV ε₁ often grazes zero, so the plasmon can be many eV wide, and another zero could have counted. Its energy hasn't been tested against measurement."], "values": {"unscreened_plasma_energy_of_free_electrons_eV": 4.88, "least_unscreened_plasma_energy_over_polarisations_eV": 3.75, "polarisation_of_plasmon_and_onset": "across c", "lowest_plasmon_eV": 10.35, "interband_onset_eV": null, "reflectance_percent": {"450 nm": 71, "550 nm": 74, "633 nm": 72, "650 nm": 72}, "permittivity_at_633_nm": {"ε1": -15, "ε2": 17}, "interband_ε2": {"0.5 eV": 95, "0.75 eV": 63, "1 eV": 49, "1.25 eV": 38, "1.5 eV": 27, "2 eV": 16, "3 eV": 4.7, "5 eV": 5.4}, "plasmonic_quality_−ε1/ε2_at_633_nm": 0.91, "colour_CIELAB": {"L*": 89, "a*": -2, "b*": 2, "C*": 3}, "sunlight_absorbed_by_an_opaque_piece_percent": 27, "daylight_through_a_10_nm_film_percent": 28, "width_of_hyperbolic_range_eV": 0.0, "absorption_of_a_small_sphere_in_water_um2_per_um3": {"400 to 700 nm": 23, "700 to 1350 nm": 3.4}, "mean_interband_ε2_from_800_to_2500_nm": 51}, "structure": {"cell": {"a": 4.359, "c": 11.009}, "sites": [["Ca", "2g", 0, 0.5, 0.2425], ["Au", "1a", 0, 0, 0], ["Au", "1b", 0.5, 0.5, 0], ["Au", "2g", 0, 0.5, 0.6492], ["Zn", "1c", 0.5, 0.5, 0.5], ["Zn", "2g", 0, 0.5, 0.8746], ["Sn", "1d", 0, 0, 0.5]], "relaxed_in": "r²SCAN", "starting_structure": "a calculated one from the Alexandria database"}, "ground_state": {"method": "r²SCAN", "program": "dft", "energy_above_hull_meV_per_atom": 49, "magnetic_order": "none"}, "notes_on_the_results": {"notes": ["The free electrons' plasma energy is 4.88 eV (5.4 across c and 3.8 along c). The plasmon is given for light polarised across c, where the crystal conducts best. With the transitions between bands, the lowest plasmon lies at 10.35 eV, where that polarisation's ε₁ rises through zero and ε₂, with the free electrons' part, is 1.3.", "Up to 8 eV, the mean ε₂ of the transitions between bands has a local peak of 5.8 at 4.7 eV. For light polarised across c, the ε₂ of the transitions between bands is already over 1 at 0.3 eV, the lowest energy that is looked at, so no onset is given. A clear window, in which it stays under 1 just above the plasmon, is looked for only where the plasmon lies under 5 eV.", "At 633 nm, depending on the polarisation, it reflects 70% across c and 77% along c, a contrast of 7 points.", "The absorption of a small sphere of it in water has no strong, clear peak between 0.5 and 5 eV, but rises to 87 μm² per μm³ by 5 eV. The sphere's plasmon needs ε₁ near −3.5 and a small ε₂.", "From 4.50 eV to 4.66 eV, ε₁ is negative for one polarisation and positive for another, and that is the widest of several such stretches. But to count as hyperbolic it has to be larger in size than ε₂ in both, and no such range is 0.05 eV wide. Within that stretch it comes nearest at 4.60 eV, where ε is −1.2 + 5.6i across c and 0.11 + 6.0i along c."]}, "run_times": {"this_property": ["r²SCAN single point with independent-particle optics (10 atoms, 294 k-points, 147-point k-mesh for the optics, 148 bands, k·p interpolation between the k-points): 1.7 min on 4 vCPUs (AMD EPYC)."]}}